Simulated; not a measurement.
{"formula": "K2HgBr4", "space_group": "Pbam", "property": "electric field gradients and quadrupole couplings", "method": {"name": "r²SCAN+rVV10", "program": "dft", "known_error": "These runs use's own PAW data, which differ from the ground state's."}, "notes": ["The gradients are for atoms at rest. Vzz is the tensor's principal value of largest size. A coupling is the size of eQVzz/h, for the isotope's tabulated quadrupole moment Q (Stone, IAEA, INDC(NDS)-0833, 2021). A site's number counts its element's sites in the structure's order.", "Spin–orbit coupling is left out, which can move the gradients at and beside Hg. In our tests it moved some heavy elements' by next to nothing, and Bi's in Bi₂Se₃ by over half.", "We haven't compared a gradient at Hg with measurement, so the known error doesn't cover it.", "The remaining notes are on the crystal's structure and ground state.", "The gap of a halide in r²SCAN+rVV10 is typically 25 to 35% too narrow, by our tests."], "caution": "Some of these results are doubtful; see the notes after them.", "values": {"sites": {"K": {"Vzz_1e21_V_per_m2": 0.77, "asymmetry": 0.96, "isotope": "39K", "quadrupole_coupling_size_MHz": 1.13, "highest_NQR_line_MHz": 0.644}, "Hg": {"Vzz_1e21_V_per_m2": -28.9, "asymmetry": 0.24, "Vzz_axis": "towards a neighbouring Br", "isotope": "201Hg", "quadrupole_coupling_size_MHz": 270, "highest_NQR_line_MHz": 136}, "Br1": {"Vzz_1e21_V_per_m2": -9.28, "asymmetry": 0.62, "isotope": "79Br", "quadrupole_coupling_size_MHz": 69.3, "highest_NQR_line_MHz": 36.8}, "Br2": {"Vzz_1e21_V_per_m2": 31.4, "asymmetry": 0.06, "isotope": "79Br", "quadrupole_coupling_size_MHz": 235, "highest_NQR_line_MHz": 117}}}, "structure": {"cell": {"a": 8.118, "b": 12.317, "c": 4.579}, "sites": [["K", "4g", 0.0932, 0.3213, 0], ["Hg", "2b", 0, 0, 0.5], ["Br", "4g", 0.2298, 0.0604, 0], ["Br", "4h", 0.1211, 0.8049, 0.5]], "relaxed_in": "r²SCAN+rVV10", "starting_structure": "a guess, made by putting other elements into another crystal's structure, and relaxing or resizing it with learned potentials"}, "ground_state": {"method": "r²SCAN+rVV10", "program": "dft", "energy_above_hull_meV_per_atom": 11, "magnetic_order": "none"}, "notes_on_the_results": {"notes": ["Where the asymmetry is near 1, Vzz's sign and axis say little."]}, "run_times": {"this_property": ["r²SCAN+rVV10 single point with electric field gradients (14 atoms, 96 k-points): 26 s on 4 vCPUs (Intel Xeon)."]}}